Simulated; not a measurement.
{"formula": "LuSF", "space_group": "R-3m", "property": "Seebeck coefficient against doping and temperature", "of": {"carriers": "holes"}, "method": {"name": "Boltzmann equation at a constant relaxation time, on HSE06's bands with spin–orbit coupling, as our own script fitted them to its levels and r²SCAN's", "program": "The DFT code and BoltzTraP2 26.3.1", "known_error": "In our only tests with gaps over 1 eV in r²SCAN, on three oxides and TiCoSb, whose gaps reach 2.2 eV, it fell short of all 14 measured coefficients, typically by a third. Our checks add no k-points between the lines that a note describes, so a value can occasionally be off by several times what they show, above all where many bands cross near an edge, as in a supercell."}, "notes": ["Each mass is that of one parabolic band with as many holes and the same conductivity or Seebeck coefficient.", "The values without an axis are for grains of all orientations side by side.", "While one sign of carrier conducts, the coefficient depends on how the relaxation time changes with energy, and not on its length. The second set of values has scattering in proportion to the density of states, which in doped crystals missed measurements by more, nearly always falling short, and sometimes had the wrong sign.", "Doping only moves the Fermi level in the static crystal's bands, which is crude at 10²¹ per cm³. Phonon drag and polarons are left out, and whether the crystal can be so doped or so heated isn't calculated.", "The remaining notes are on the crystal's structure and ground state.", "A real form can lie above another if it is made at high pressure or temperature. DFT can also misrank two forms, as r²SCAN puts rutile above anatase, and hcp Co above bcc.", "The gap in r²SCAN is typically 20 to 30% too narrow, by our tests."], "caution": "The crystal's structure or ground state is in some doubt; see the notes after the results.", "structure": {"cell": {"a": 3.913, "c": 24.841}, "sites": [["Lu", "3a", 0, 0, 0], ["Lu", "3b", 0, 0, 0.5], ["S", "6c", 0, 0, 0.1088], ["F", "6c", 0, 0, 0.3189]], "relaxed_in": "r²SCAN", "starting_structure": "a measured one from the Crystallography Open Database"}, "values": {"net_doping_per_cm3": [1e+18, 1e+19, 1e+20, 1e+21], "seebeck_coefficient_microvolt_per_K": {"300 K": [454, 263, 120, 46], "600 K": [588, 392, 216, 82], "900 K": [662, 465, 275, 112]}, "seebeck_coefficient_with_scattering_by_density_of_states_microvolt_per_K": {"300 K": [382, 191, 46, 36], "600 K": [492, 296, 127, 57], "900 K": [568, 372, 190, 72]}, "seebeck_coefficient_by_axis_microvolt_per_K": {"a": {"300 K": [454, 264, 123, 48], "600 K": [592, 397, 221, 83], "900 K": [666, 468, 278, 110]}, "c": {"300 K": [447, 254, 96, 4], "600 K": [546, 350, 167, 44], "900 K": [617, 419, 232, 142]}}, "conductivity_over_relaxation_time_1e18_per_ohm_m_s": {"300 K": [0.04, 0.38, 3.2, 27], "600 K": [0.032, 0.31, 2.9, 26], "900 K": [0.029, 0.29, 2.8, 25]}, "conductivity_over_relaxation_time_by_axis_1e18_per_ohm_m_s": {"a": {"300 K": [0.053, 0.51, 4.2, 39], "600 K": [0.043, 0.43, 4.0, 38], "900 K": [0.04, 0.4, 3.9, 36]}, "c": {"300 K": [0.013, 0.13, 0.98, 3.2], "600 K": [0.0088, 0.087, 0.73, 3.0], "900 K": [0.0064, 0.063, 0.57, 3.4]}}, "fermi_level_below_the_valence_band_top_eV": {"300 K": [-0.07, -0.01, 0.09, 0.29], "600 K": [-0.21, -0.09, 0.05, 0.28], "900 K": [-0.38, -0.2, -0.01, 0.26]}, "conductivity_mass_in_electron_masses": {"300 K": [0.71, 0.74, 0.89, 1.0], "600 K": [0.89, 0.9, 0.96, 1.1], "900 K": [0.98, 0.98, 1.0, 1.1]}, "seebeck_mass_in_electron_masses": {"300 K": [0.73, 0.75, 0.97, 1.6], "600 K": [1.0, 1.1, 1.2, 1.4], "900 K": [1.2, 1.2, 1.3, 1.4]}, "highest_power_factor_over_relaxation_time_1e10_W_per_m_K2_s": {"300 K": 6.7, "600 K": 20, "900 K": 33}, "doping_at_that_power_factor_per_cm3": {"300 K": 5e+20, "600 K": 5e+20, "900 K": 6e+20}, "seebeck_coefficient_at_that_power_factor_microvolt_per_K": {"300 K": 68, "600 K": 117, "900 K": 143}, "with_a_coefficient_of_at_least_100_microvolt_per_K": {"highest_power_factor_over_relaxation_time_1e10_W_per_m_K2_s": {"300 K": 5.4}, "doping_at_that_power_factor_per_cm3": {"300 K": 2e+20}, "seebeck_coefficient_at_that_power_factor_microvolt_per_K": {"300 K": 100}}, "gap_of_these_bands_eV": 3.31}, "ground_state": {"method": "r²SCAN", "program": "dft", "energy_above_hull_meV_per_atom": 22, "magnetic_order": "none"}, "notes_on_the_results": {"notes": ["The bands are r²SCAN's, corrected by a fit to HSE06's own levels at 49 k-points. Near the edges the fit misses a point that is left out of it by about 2 meV, on average.", "The bands have a gap of 3.31 eV, against a gap of 2.67 eV in r²SCAN with spin–orbit coupling.", "Within 0.3 eV of their top, the valence bands have maxima at Γ (one valley) and at Γ (one valley, 0.13 eV lower).", "The sums count the calculated bands' states within 1.2 eV of the band edges, with BoltzTraP2's limit on the Fermi function's argument (fd._FD_XMAX) set to 60. For the second set, our script finds the mean squared velocity at each energy in bins of 0.005 meV, on up to eight randomly shifted k-meshes.", "BoltzTraP2 interpolated the bands from 445 k-points that symmetry leaves distinct, and misses further points near the edges by about 1 meV. The crystal's lattice planes lie up to 8.3 Å apart, so each k-point near a band edge was put on a line of 12 across the zone, at right angles to those planes. As a check, the sums were repeated with lines of half as many, and with a Fourier series that is smoother from one line to the next, each time with other random shifts. That changes the given tables of Seebeck coefficients and conductivities by 2% or less, with a coefficient's size taken as at least 86 μV/K and at most 500.", "The highest power factor is sought among the dopings of 10¹⁷ to 10²¹ per cm³ that give the coefficient the carriers' own sign, and leave the Fermi level within 0.5 eV of the gap. At 300 K its coefficient is under 100 μV/K in size, so the carriers' own conduction of heat would leave a poor thermoelectric.", "The remaining notes are on the crystal's structure and ground state.", "The crystal lies 22 meV per atom above another structure of this formula, one from our own calculations in space group Pnma."]}, "run_times": {"this_property": ["r²SCAN+SOC single point with band energies, 2 runs (6 atoms, 100 k-points): 5 s (bands at 49 k-points) and 9 s (bands at 119 k-points) on 16 vCPUs (AMD EPYC).", "r²SCAN+SOC single point with band energies, 3 runs (6 atoms, 100 k-points): from 16 s (bands at 8 k-points) to 29 s (bands at 33 k-points) on 4 vCPUs (Intel Xeon), summing to 61 s.", "Gaussian-process model of a hybrid's correction to the bands, 3 runs: 1 s each on 4 vCPUs (AMD EPYC), summing to 3 s.", "HSE06+SOC single point with band energies, 2 runs (6 atoms, 49 k-points, light settings): 42 s (bands at 23 k-points) and 95 s (bands at 18 k-points) on 16 vCPUs.", "r²SCAN+SOC single point with band energies, 2 runs (6 atoms, 100 k-points): 14 s (bands at 148 k-points) and 14 s (bands at 147 k-points) on 16 vCPUs (Intel Xeon).", "BoltzTraP2, band interpolation and Boltzmann transport, 3 runs (6 atoms, 4 bands): from 10 s (445 irreducible k-points) to 12 s (304 irreducible k-points) on 4 vCPUs (AMD EPYC), summing to 34 s.", "BoltzTraP2, band interpolation and search for valleys (6 atoms, 4 bands, 156 irreducible k-points): 4 s on 4 vCPUs (AMD EPYC).", "Together these used 55 vCPU-minutes."]}}